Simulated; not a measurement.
{"series": "SiH3Cl* → SiH3* + Cl* on NiSi(111)", "what_changes": "the layer that covers the face", "about": "These values are gathered from the members' own records, and the series may have further members that aren't given here. A pair of members is compared in the methods that have both. The methods disagree on it if two put it in opposite orders, each by more than any stated margin, and it's otherwise too close to tell if one is within that margin. Signs are counted likewise. A percentage is null where the mean size is within the margin. Agreement between methods doesn't show that they're right.", "quantities": [{"quantity": "the top above the free molecule, in eV", "methods_and_checks": ["Plane-wave PAW DFT. rev-vdW-DF2 made the structures and vibrations, from starts that learned potentials proposed, and r²SCAN+rVV10, optB88-vdW and RPBE are single points on those structures. optB88-vdW is close kin to rev-vdW-DF2, so their agreement shows little. RPBE has no dispersion, so it binds large fragments too weakly, to the slab and to each other. A star marks what is adsorbed. Energies are electronic, with no zero-point energy unless they say so. PET-MAD ran with D3 dispersion. A covered cell keeps its whole layer, and no barrier to getting through that is counted. Against 15 barriers of small molecules on Ru, Rh, Ir and NiAl, derived from measurements (three are those of functionals that match molecular beams, one of them RPBE), the mean absolute error was 0.41 eV (46% of the mean size) in rev-vdW-DF2, 0.50 (55%) in r²SCAN+rVV10, 0.35 (39%) in optB88-vdW and 0.16 (18%) in RPBE. On average rev-vdW-DF2 put the 7 from the gas 0.56 eV (77%) too low, the 5 splittings on the surface 0.29 eV (31%) too low and the 3 recombinations 0.28 eV (22%) too high. In rev-vdW-DF2, 29 differences between them of over 0.2 eV (0.87 on average) were 58% off, and 86% had the right sign. So rev-vdW-DF2 missed our pass mark (0.2 eV and 25%, with differences under 50% off and 85% right in sign). RPBE met it. Trends between faces are barely tested. No measured case had a halogen, a precursor or a large ligand, or was on Mo or a silicide. That check is of clean faces. Among spectators only two values were checked, water's binding among O on Ru and CO's barrier to burning among O on Rh (with 0.44 of a layer, against the measured 0.5), and the mean absolute error was 0.18 eV (20% of the mean size) in rev-vdW-DF2, 0.33 (37%) in r²SCAN+rVV10, 0.18 (21%) in optB88-vdW and 0.27 (30%) in RPBE. These are too few for a pass."], "members": [{"member": "none", "r²SCAN+rVV10": 0.08, "optB88-vdW": 0.14, "RPBE": 0.79}, {"member": "iPr-dad*, 1 in the cell, or 0.6 a nm² (iPr-dad is 1,4-diisopropyl-1,4-diazabutadiene, C8H16N2)", "note": "The saddle's mode hardly changes the reacting Si–Cl distance, so it's mainly another motion, such as a turn, a slide or an approach to the slab. Its own record lists doubts.", "rev-vdW-DF2": -0.24, "r²SCAN+rVV10": -0.27, "optB88-vdW": -0.24, "RPBE": 0.35}, {"member": "iPr-amd*, 2 in the cell, or 1.3 a nm² (iPr-amd is N,N'-diisopropylacetamidinate, C8H17N2)", "note": "On the lowest proposed path DFT couldn't converge this step's saddle, so the barrier is only an estimate, which may be too high or too low. Its own record lists doubts.", "r²SCAN+rVV10": -0.47, "optB88-vdW": -0.21, "RPBE": 1.06}, {"member": "CH2CHCH2*, 2 in the cell, or 1.7 a nm²", "note": "Its own record lists doubts.", "rev-vdW-DF2": -0.33, "r²SCAN+rVV10": -0.43, "optB88-vdW": -0.23, "RPBE": 0.51}, {"member": "(Cp)*, 3 in the cell, or 1.9 a nm² (Cp is cyclopentadienyl, C5H5)", "note": "Its own record lists doubts.", "rev-vdW-DF2": -0.36, "r²SCAN+rVV10": -0.46, "RPBE": 0.47}, {"member": "(EtCp)*, 3 in the cell, or 1.9 a nm² (EtCp is ethylcyclopentadienyl, C7H9)", "note": "Its own record lists doubts.", "rev-vdW-DF2": -0.38, "r²SCAN+rVV10": -0.48, "optB88-vdW": -0.31, "RPBE": 0.46}, {"member": "acac*, 3 in the cell, or 1.9 a nm² (acac is acetylacetonate, C5H7O2)", "note": "Its own record lists doubts.", "rev-vdW-DF2": -0.3, "r²SCAN+rVV10": -0.42, "optB88-vdW": -0.23, "RPBE": 0.69}, {"member": "PF3*, 3 in the cell, or 2.6 a nm²", "note": "Its own record lists doubts.", "rev-vdW-DF2": 0.23, "r²SCAN+rVV10": 0.19, "optB88-vdW": 0.16, "RPBE": 1.23}, {"member": "Cl*, 8 in the cell, or 6.9 a nm²", "note": "Its own record lists doubts. ", "rev-vdW-DF2": 1.17, "r²SCAN+rVV10": 0.98, "optB88-vdW": 1.36, "RPBE": 2.46}, {"member": "Ni*, 9 in the cell, or 7.8 a nm²", "note": "On the lowest proposed path DFT couldn't converge this step's saddle, so the barrier is only an estimate, which may be too high or too low. Its own record lists doubts.", "r²SCAN+rVV10": -2.02, "optB88-vdW": -1.6, "RPBE": -0.85}, {"member": "CO*, 10 in the cell, or 8.6 a nm²", "note": "Its own record lists doubts. ", "rev-vdW-DF2": 1.65, "r²SCAN+rVV10": 1.89, "optB88-vdW": 1.55, "RPBE": 2.75}]}]}